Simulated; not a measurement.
{"formula": "CdPdF6", "space_group": "R-3", "property": "point defect", "of": {"defect": "Cd on Pd's site"}, "method": {"name": "r²SCAN supercell at one k-point, searched from several starting structures in PBEsol, corrected for its size, and set against HSE06's band edges", "program": "VASP 6.6.1, with our DFT code for the band edges and the permittivity, and pydefect 0.10.1 for the correction"}, "notes": ["Charges from 0 to −2 were calculated, in a supercell of 64 atoms whose images lie 10.2 Å apart. There, at one mean-value k-point, away from Γ, VASP relaxed nine defect structures with PBEsol, and then, with r²SCAN, the best at each charge that the defect held. A relaxation stops, often at its first step in the second functional, once it is predicted to gain under 4 meV more in the first or 8 meV in the second, and that gain is counted. One that runs out of steps may have up to 50 meV left. The size correction (after Kumagai and Oba) uses a static permittivity of 5.4 to 6.2 by axis.", "F₂ is taken as no richer than at 1000 K and 1 bar, and all else is at 0 K.", "The remaining notes are on the crystal's structure and ground state.", "In our tests on compounds of Rh, Ir, Pd, Pt or Au with oxygen or a halogen, the gap in r²SCAN was typically 30 to 50% narrower than HSE06's, which may itself be too wide."], "caution": "Some of these results are doubtful; see the notes after them.", "structure": {"cell": {"a": 5.085, "c": 14.476}, "sites": [["Cd", "3a", 0, 0, 0], ["Pd", "3b", 0, 0, 0.5], ["F", "18f", 0.0217, 0.3673, 0.0892]], "relaxed_in": "r²SCAN", "starting_structure": "a calculated one from the Materials Project"}, "values": {"host_band_gap_eV": 4.08, "stable_charges": null, "transition_levels": [{"charges": "0/-1", "above_valence_band_eV": null, "below_conduction_band_eV": null}, {"charges": "-1/-2", "above_valence_band_eV": null, "below_conduction_band_eV": null}], "formation_energy_with_fermi_level_at_valence_band_top_eV": {"0": null, "-1": null, "-2": 8.49}, "formation_energy_with_fermi_level_in_mid_gap_eV": null, "growth_for_these_energies": {"favours_the_defect": "most", "chemical_potentials_from_elements_at_0_K_eV": {"Cd": -5.31, "Pd": -3.09}, "in_equilibrium_with": ["F₂ gas at 1000 K and 1 bar", "solid CdF₂ from the Materials Project"]}, "opposite_growth": {"chemical_potentials_from_elements_at_0_K_eV": {"Cd": -4.46, "Pd": -1.39}, "in_equilibrium_with": ["solid PdF₃ from our own calculations"], "adds_to_formation_energy_eV": 0.85}, "unpaired_electrons": {"0": null, "-1": 1, "-2": 0}}, "ground_state": {"method": "r²SCAN", "program": "our DFT code", "energy_above_hull_meV_per_atom": 0, "magnetic_order": "none"}, "notes_on_the_results": {"notes": ["Aligned by the mean electrostatic potential, HSE06's valence-band top lies 1.27 eV below r²SCAN's, and its conduction-band bottom 0.51 eV above r²SCAN's, whose gap is 2.31 eV with the supercell's settings. Unless it is said below, a deep level stays put while those edges move, so its depth changes by that edge's shift.", "At a charge of −2, it has 6 F at 2.19 Å, where Pd had 6 F at 1.92 Å. At a charge of −1, with one unpaired electron and 88% of the atoms' spin on one Cd and six F, it has 6 F at 2.13 Å, where Pd had 6 F at 1.92 Å. At a charge of 0, with two unpaired electrons and 76% of the atoms' spin on one Cd and six F, it has 6 F at 2.09 Å, where Pd had 6 F at 1.92 Å.", "The following capture's numbers are only for information, and aren't settled, since the energy of one of its two charges isn't. At a charge of 0 the defect can capture an electron from the conduction-band bottom, which frees 2.16 eV. The atoms then move, by 2.4 amu^½ Å in mass-weighted distance, and give 0.44 eV to phonons, so the emission peaks at 1.72 eV. Of that relaxation, 0.31 eV is the correction for the cell's size, mostly for the ions' polarisation beyond it. The motion and its forces are only those within the cell. By the forces that set off that motion, the phonons' mean energy is 50 meV. That makes the band 0.35 eV wide at half its height in the cold, and 0.40 eV at 300 K. The classical barrier to capture and the Huang–Rhys factor are too sensitive to the small forces that were left on the initial structure to be given. Any error in HSE06's gap passes into these energies. Stiff modes rule the phonons' mean energy, so a Huang–Rhys factor made from it would be a lower bound. The electron is taken from its band's edge, though by this method it first traps itself in this crystal, by 0.93 eV, which would lower the zero-phonon line by as much. In our tests in GaN, this method's emission peaks were 0.15 to 0.9 eV too low.", "No run was made at a positive charge, since the search stops where PBEsol shows no level of the defect's own for more holes, so such a state isn't ruled out.", "This method gives each carrier all of its band edge's move from r²SCAN to HSE06, or none of it, though a carrier may really take a part. Carriers that several atoms near the defect share are given none, which may leave the calculated state too low at a charge of 0 and −1. So the energy at a charge of 0 or −1 turns on that, and isn't settled. That leaves the list of stable charges and the levels (0/−1) and (−1/−2) unsettled.", "These numbers aren't settled, and are only for information. Counted from the valence-band top, the runs put the level (0/−1) at 1.92 eV and the level (−1/−2) at 2.88 eV. In mid-gap the formation energy came out at 3.57 eV.", "The size correction reaches 1.7 eV, so the energy at a charge of −2 is less sure. Each charge's spin was chosen at a k-point that splits degenerate levels, and in PBEsol unless another came close there, so a higher one may be the true one. Only the nearest neighbours are listed, so longer bonds may be left out. In such a compound of Pd, HSE06's gap may be too wide as well as too narrow, and the levels' depths err with it. The edges' error also passes into the formation energies of charged states, and of those with a shallow or localised carrier.", "With two or more holes, this defect may have a lower structure than the search found, since the atoms around it can then bond or move in more ways than were tried. So the values that this is likeliest to change aren't given, and the others are for the structures that were found."], "on_the_method": {"known_error": "This sort of defect wasn't checked systematically, but donors' levels deeper than 0.1 eV were 0.4 eV from measured ones on average, and anion vacancies' 0.6 eV; formation energies were 0.5 eV off for Schottky and Frenkel pairs, nearly all in halides, and a like calculation of neutral oxygen vacancies was 0.8 eV off."}}, "run_times": {"this_property": ["Our DFT code, r²SCAN single point (8 atoms, 98 k-points): 5 s on 4 vCPUs (Intel Xeon).", "Our DFT code, HSE06 single point with band energies (8 atoms, 98 k-points, bands at 1 k-point): 40 s on 16 vCPUs (Intel Xeon).", "Our DFT code, r²SCAN single point with band energies (8 atoms, 196 k-points, bands at 4 k-points): 10 s on 4 vCPUs (Intel Xeon).", "Our DFT code, r²SCAN DFPT Γ-point phonons, permittivity and Born charges with their ground state (8 atoms, 162 k-points, further k-points of its own for the field's response): 20 s on 16 vCPUs (Intel Xeon).", "pydefect, finite-size charge corrections, 15 runs: 1 to 4 s each on 4 vCPUs (AMD EPYC), summing to 37 s.", "Its runs, timed or not, include those on the perfect crystal, and any on an element, but not those behind its hull of competing phases."]}}